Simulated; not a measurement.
{"formula": "Yb2CdSe4", "space_group": "Fd-3m", "property": "magnetic ground state among collinear orders", "method": {"name": "r²SCAN+rVV10", "program": "dft", "known_error": "On compounds of Ce, Yb and the actinides in our tests, it told rightly whether a magnet has a net moment or is an antiferromagnet in 29 of 41, and gave moments to 30 of 43 that have no magnetic order. Its competing phases and elements may have used any of our builds. Put on one zero, their energies agreed within 0.13 meV per atom in nine of ten, but about one magnetic run in fifty ended in another state."}, "notes": ["The moments are spins alone, and a site's is that within a sphere whose radius is about 0.4 of its atom's shortest bond.", "The values with spin–orbit coupling rest on a further run, with no atom moved and the spins started along c. All the others leave it out.", "r²SCAN binds trivalent Yb too weakly, by about 0.6 eV for each Yb atom beyond its usual error, and divalent YbCl₂ by 0.4, in our tests against measurement. It also puts Yb's filled 4f levels too high, which narrows the gap of a compound of divalent Yb or closes it.", "r²SCAN+rVV10 can give a metal moments that are too large, or that the real one lacks, and can choose the wrong order."], "caution": "Some of these results are doubtful; see the notes after them.", "values": {"magnetic_order": "antiferromagnetic", "kind_of_order_is_decided_in_this_method": false, "net_moment_μB_per_formula_unit": 0.0, "site_moments_μB": {"Yb": [0.66, -0.66]}, "with_spin_orbit": {"sizes_of_spin_moments_μB": {"Yb": 0.58}}, "without_it_on_the_same_k_points": {"sizes_of_spin_moments_μB": {"Yb": 0.66}}, "list_of_orders": [{"order": "the ground state's order (spins opposed in 2/3 of the Yb–Yb pairs at 4.09 Å and 1/3 at 7.08 Å)", "energy_meV_per_magnetic_atom": -19.9}, {"order": "spins opposed in 2/3 of the Yb–Yb pairs at 4.09 Å and 2/3 at 7.08 Å", "energy_meV_per_magnetic_atom": -17.2}, {"order": "spins opposed in half of the Yb–Yb pairs at 4.09 Å and half at 7.08 Å", "energy_meV_per_magnetic_atom": -16.3}, {"order": "spins opposed in 1/3 of the Yb–Yb pairs at 4.09 Å and 2/3 at 7.08 Å", "energy_meV_per_magnetic_atom": -9.4}, {"order": "parallel spins", "energy_meV_per_magnetic_atom": 0}]}, "structure": {"origin_choice": 2, "cell": {"a": 11.569}, "sites": [["Yb", "16c", 0, 0, 0], ["Cd", "8b", 0.375, 0.375, 0.375], ["Se", "32e", 0.2433, 0.2433, 0.2433]], "relaxed_in": "r²SCAN+rVV10", "starting_structure": "a measured one from the Crystallography Open Database"}, "measured": ["The measured magnetic order is antiferromagnetic, in an XY-type Γ5 pattern with k = 0, at 0.45 K, by neutron diffraction, on a powder (Guratinder et al., arXiv:1908.09510, 2019).", "A real order can be non-collinear, or repeat over a longer distance than any of the few arrangements that are calculated."], "ground_state": {"method": "r²SCAN+rVV10", "program": "dft", "energy_above_hull_meV_per_atom": 66}, "notes_on_the_results": {"notes": ["By their coarse meshes of k-points, the list's energies can be several meV off.", "The magnetic order is undecided, since the lowest states are too close to rank with confidence. One of them has a net moment of 1.7 μB per formula unit, and the values are for another. Spins are opposed in 2/3 of the Yb–Yb pairs at 4.09 Å.", "This is the lowest state found from 14 collinear starts. The list's distances and energies, per Yb, are from rougher runs with fewer k-points, on the structure to which parallel spins first relaxed. With the two compared states relaxed and with the full k-points, this state lies 3.8 meV per Yb below parallel spins. The list leaves out the state without moments, which lies at +125.", "Parallel spins gain 19.0 meV per Yb on leaving the crystal's symmetry, under which the electrons share a degenerate level's orbitals equally. That comes from filling some of those orbitals rather than others, together with the distortion, and mostly from the filling if the atoms hardly move. No other order was obtained there.", "Spin–orbit coupling, which the search of orders leaves out, splits an f shell's levels by itself, so the real crystal may gain nothing by distorting.", "In its magnetic order, a distortion shifts atoms by up to 0.01 Å, which is averaged out in the structure that is given.", "With an open 4f shell on Yb, the crystal may really have a gap: in our tests r²SCAN left none in NaYbS₂, to which HSE06 gave 2.2 eV.", "Spin–orbit coupling takes the ground state's density of states at the Fermi level from 0.52 to 0.86 per eV per atom. So large a change may come from a sharp peak, and is then unreliable."]}}